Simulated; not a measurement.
{"title": "BH₂* → BH* + H*, at the two atoms of one dimer (Si–BH₂ and Si–H) on Si₀.₅Ge₀.₅(001)-2×1, strained to the lattice of Si (−2.0%)", "sort": "decomposition of an adsorbed fragment", "process": "epitaxy on Si₀.₅Ge₀.₅ from the vapour, or its doping, pretreatment or contamination", "equation": "BH₂* → BH* + H*", "surface": "Si₀.₅Ge₀.₅(001)-2×1, strained to the lattice of Si (−2.0%): rows of dimers, eight to a cell. It is clean but for the reacting site. The site is the two atoms of one dimer (Si and Si), of which the first bears BH₂ and the second H. In the equation, * marks a group on the surface.", "series": [{"series": "decomposition of an adsorbed fragment, as the crystal changes (reaction: BH₂* → BH* + H*; face: (001)-2×1; cover of the other sites: none; other atom's group: H; strain: that of growth on Si; at the two atoms of one dimer (Si–BH₂ and Si–H))", "what_changes": "the crystal", "here": "Si₀.₅Ge₀.₅"}, {"series": "decomposition of an adsorbed fragment, as the reaction changes (crystal: Si₀.₅Ge₀.₅; face: (001)-2×1; cover of the other sites: none; site: the two atoms of one dimer; other atom's group: H; strain: that of growth on Si)", "what_changes": "the reaction", "here": "BH₂* → BH* + H*, at the two atoms of one dimer (Si–BH₂ and Si–H)"}], "method": {"slab": "The slab has 7 atomic layers, and was built, before its strain, at the weighted mean of the r²SCAN+rVV10 lattice constants of Si and Ge. Its atoms are in one fixed random arrangement, apart from the site's, and other arrangements would give other values. Its lowest two layers are held, as is the underside's ending of H. The top's reconstruction and cover were chosen, and weren't tested against others. For this record DFT relaxed all but the 64 held atoms of the slab's 148 (BGe₅₅Si₅₇H₃₅), in a periodic cell of 15.37 by 15.37 Å at 90° (2.36 nm²) that is 22.5 Å high.", "dft": "Plane-wave PAW DFT in our DFT code, with a cutoff of 510 eV (around which the plane waves fade out), the single k-point (0.25, 0.25), Gaussian smearing of 0.02 eV and a dipole correction. Structures were converged on r²SCAN+rVV10's own forces, to 0.03 eV/Å unless a doubt says otherwise, by our optimiser, in which a learned potential only chooses the next point. Each energy is then a single point with a search for lower electronic states, magnetic ones included. The values in HSE06-D3(BJ), rev-vdW-DF2 and RPBE are such single points on r²SCAN+rVV10's structures, and not those methods' own minima or saddles. RPBE has no dispersion term, so can put a state that dispersion binds, as it does a large adsorbed molecule, far too high.", "search": "Paths were searched with the potential PET-MAD (PET-MAD-S 1.6, learned from r²SCAN without spin), with D3(BJ) added. From 13 choices of reacting atoms it relaxed 100 poses with the bonds half made, tried to climb from 16 of them to saddles, and drove the bonds from 10 other starts, and found 3 paths, repeats included. The choices were of these sorts: the group's H moves to a surface Ge atom that is two bonds from its site, and its B atom bonds to a surface Si atom that is bonded to its site; the group's H moves to a surface Ge atom that is two bonds from its site, and its B atom bonds to a surface Si atom that is two bonds from its site; the group's H moves to a surface Ge atom that is two bonds from its site, and its B atom bonds to a surface Si atom that is three or more bonds from its site; the group's H moves to a surface Si atom that is two bonds from its site, and its B atom bonds to a surface Si atom that is bonded to its site; the group's H moves to a surface Si atom that is two bonds from its site, and its B atom bonds to a surface Ge atom that is two bonds from its site; the group's H moves to a surface Si atom that is two bonds from its site, and its B atom bonds to a surface Si atom that is three or more bonds from its site; the group's H moves to a surface Si atom that is three or more bonds from its site, and its B atom bonds to a surface Si atom that is bonded to its site; the group's H moves to a surface Si atom that is three or more bonds from its site, and its B atom bonds to a surface Ge atom that is two bonds from its site; and 2 more. 2 of the lowest paths were then tried in DFT. The record gives one that runs downhill from the gas if there is one, and otherwise the lowest, preferring those without side reactions. Each saddle has a negative curvature in DFT, and was followed down on both sides. A lower path, or another reaction altogether, may exist.", "zero_point_terms": "They are harmonic, from the vibrations of 12 atoms at and around the reacting bonds, with all the others held. Each is for r²SCAN+rVV10's own states, and needn't suit a method whose value is between others.", "warnings": "The optimiser's points go through the program's interface for dynamics, which can warn of a trajectory's energy whenever the search jumps to an unrelated structure. A real change of electronic state at a given structure shows against its single point, and is then listed as a doubt."}, "known_errors": ["This sort of step missed our check against measurements. Against a barrier that we estimated from the measured lifetime of SiH₃ on Si(001) and an assumed prefactor, with zero-point terms added and the lowest of our mechanisms, r²SCAN+rVV10 was 0.34 eV too low (36% of its size). On the same structures the error was 0.34 eV (37%) in HSE06-D3(BJ), 0.53 eV (56%) in rev-vdW-DF2, 0.40 eV (43%) in RPBE.", "In 94 random steps of this kind, a second search with two to four times the tries found a path more than 0.1 eV lower, or one with no barrier, in 6, where barriers averaged 1.0 eV. Six slower ones hadn't ended, and neither search can find a mechanism that wasn't among its routes.", "On our structures, mostly of non-metals, VASP's single points repeated 133 of r²SCAN+rVV10's barriers to 0.008 eV on average (1% of their mean size), and 159 reaction energies to 0.012 eV (1%). A finer k-mesh moved such values by under 0.01 eV on average (under 1%), and by 0.17 eV at most.", "Energies are electronic ones, extrapolated to no smearing, with no zero-point, thermal or entropy terms and no spin–orbit coupling. They hold for this slab and coverage, and the slab's size wasn't varied for this case."], "doubts": ["Some of these results are doubtful; see the notes after them."], "reacting_bonds": {"site_and_mechanism": "the group's H moves to a surface Si atom that is three or more bonds from its site, and its B atom bonds to a surface Si atom that is two bonds from its site", "bonds_to_form": ["H147–Si10", "B146–Si15"], "bonds_to_break": ["B146–H147"]}, "outcome": "One saddle was found on the path.", "values": [{"quantity": "barrier", "definition": "The energy of the saddle less that of the surface before the step.", "eV": {"r²SCAN+rVV10": 2.17, "HSE06-D3(BJ)": 2.31, "rev-vdW-DF2": 2.01, "RPBE": 2.1}, "agreement": "The slab's 3 methods with dispersion span 0.30 eV, or 14% of r²SCAN+rVV10's value.", "zero_point_term_to_add_eV": {"r²SCAN+rVV10": -0.13}}, {"quantity": "reverse barrier", "definition": "The energy of the saddle less that of the path's end.", "eV": {"r²SCAN+rVV10": 2.6, "HSE06-D3(BJ)": 2.61, "rev-vdW-DF2": 2.06, "RPBE": 2.17}, "agreement": "The slab's 3 methods with dispersion span 0.55 eV, or 21% of r²SCAN+rVV10's value.", "zero_point_term_to_add_eV": {"r²SCAN+rVV10": -0.14}}, {"quantity": "reaction energy", "definition": "The energy of the path's end less that of the surface before the step. It's negative where the step releases energy. The product is the minimum in which this path ends, relaxed again from a start with unpaired spins, and may not be the lowest.", "eV": {"r²SCAN+rVV10": -0.43, "HSE06-D3(BJ)": -0.29, "rev-vdW-DF2": -0.05, "RPBE": -0.07}, "agreement": "The slab's 3 methods with dispersion agree on the sign, and span 0.38 eV, or 88% of r²SCAN+rVV10's value. RPBE, without dispersion, has the same sign as r²SCAN+rVV10.", "zero_point_term_to_add_eV": {"r²SCAN+rVV10": 0.01}}], "rate_constants": {"about": "log₁₀ of rates in s⁻¹ over one saddle at one site, by harmonic transition-state theory. Each takes its method's energies, and r²SCAN+rVV10's quantum vibrations of the atoms that the zero-point terms cover, with those under 50 cm⁻¹ raised to that. The spread is that of the methods with dispersion. It isn't the whole error, since tunnelling, other paths, anharmonic motion and the other atoms' entropy are left out. None is given where a barrier is too low for the theory, or from a molecule that the method binds by under 3kT. They haven't been checked against measurements, and aren't rates of growth or etching.", "tables": [{"of": "From the surface before the step over the saddle.", "rates": [{"celsius": 400, "log10_per_second": {"r²SCAN+rVV10": -1.9, "HSE06-D3(BJ)": -3.0, "rev-vdW-DF2": -0.7, "RPBE": -1.4}, "spread_in_decades": 2.3}, {"celsius": 600, "log10_per_second": {"r²SCAN+rVV10": 1.7, "HSE06-D3(BJ)": 0.8, "rev-vdW-DF2": 2.6, "RPBE": 2.1}, "spread_in_decades": 1.8}, {"celsius": 800, "log10_per_second": {"r²SCAN+rVV10": 3.9, "HSE06-D3(BJ)": 3.3, "rev-vdW-DF2": 4.7, "RPBE": 4.3}, "spread_in_decades": 1.4}, {"celsius": 1000, "log10_per_second": {"r²SCAN+rVV10": 5.5, "HSE06-D3(BJ)": 4.9, "rev-vdW-DF2": 6.1, "RPBE": 5.8}, "spread_in_decades": 1.2}]}, {"of": "Backwards from the path's end over the saddle.", "rates": [{"celsius": 400, "log10_per_second": {"r²SCAN+rVV10": -4.6, "HSE06-D3(BJ)": -4.6, "rev-vdW-DF2": -0.5, "RPBE": -1.4}, "spread_in_decades": 4.1}, {"celsius": 600, "log10_per_second": {"r²SCAN+rVV10": -0.2, "HSE06-D3(BJ)": -0.3, "rev-vdW-DF2": 2.9, "RPBE": 2.3}, "spread_in_decades": 3.2}, {"celsius": 800, "log10_per_second": {"r²SCAN+rVV10": 2.5, "HSE06-D3(BJ)": 2.5, "rev-vdW-DF2": 5.1, "RPBE": 4.5}, "spread_in_decades": 2.6}, {"celsius": 1000, "log10_per_second": {"r²SCAN+rVV10": 4.4, "HSE06-D3(BJ)": 4.4, "rev-vdW-DF2": 6.6, "RPBE": 6.1}, "spread_in_decades": 2.2}]}]}, "notes": ["A separate search over sites and conformers found no product of this equation alone that lies more than 0.05 eV below this path's.", "HSE06-D3(BJ)'s values are less sure, since the program warned of the surface before the step, the saddle and the path's end (dispersion reference change)."], "states": {"about": "All of these are r²SCAN+rVV10's, unless a key names another method. An atom's number is its place in the cell, and a bonded neighbour is any atom within about 1.3 times the sum of the covalent radii, which at a saddle can be a mere contact. Energies count from the surface before the step, with any arriving gas far away. An imaginary wavenumber is from DFT's curvature along a direction that the optimiser's model gave, so its size is a lower limit. Stiff vibrations are the harmonic ones above 1300 cm⁻¹, of the atoms around the reacting bonds alone. Bader's charges are left out where their basins were doubtful, and on a slab with covalent bonds between like atoms, where their signs can mislead. Löwdin's are on another scale, and are too positive by the electrons that their orbitals miss, as their mean shows. Atoms' moments are Hirshfeld's. A slab's gap and edges are those of the whole thin slab at its k-points, surface states and underside included, so they aren't the material's own. Those points omit Γ, so they can overstate even the slab's gap, and serve only to compare states. The dipole is the whole cell's, and is positive where its positive end is on top.", "in_order": [{"state": "the surface before the step", "is": "a minimum", "energy_eV": 0.0, "lengths_Å": {"H147–Si10": 4.44, "B146–Si15": 2.27, "B146–H147": 1.2}, "stiff_vibrations_per_cm": [2328, 2587], "bonded_neighbours_Å": {"Si10": "Si26 2.33, Si9 2.34, Ge22 2.35", "Si15": "B146 2.27, Si31 2.36, Si27 2.38, Ge16 2.45", "B146": "H147 1.20, H148 1.23, Si11 2.02, Si27 2.13, Si15 2.27", "H147": "B146 1.20"}, "loewdin_charges_e": {"Si10": 0.25, "Si15": 0.39, "B146": -0.56, "H147": 0.09, "mean of all atoms": 0.04}, "gap_eV": {"r²SCAN+rVV10": 0.8, "HSE06-D3(BJ)": 1.18}, "band_edges_from_the_vacuum_eV": {"r²SCAN+rVV10": {"highest_filled": -5.22, "lowest_empty": -4.42}, "HSE06-D3(BJ)": {"highest_filled": -5.37, "lowest_empty": -4.19}}, "dipole_e_Å": -0.19}, {"state": "the path's start", "is": "a minimum", "energy_eV": 0.0, "lengths_Å": {"H147–Si10": 4.43, "B146–Si15": 2.27, "B146–H147": 1.2}}, {"state": "the saddle", "is": "a saddle", "energy_eV": 2.17, "lengths_Å": {"H147–Si10": 1.7, "B146–Si15": 3.65, "B146–H147": 1.91}, "angles_deg": {"B146–H147–Si10": 154, "H147–B146–Si15": 139}, "imaginary_wavenumber_per_cm": 832, "stiff_vibrations_per_cm": [2683], "bonded_neighbours_Å": {"Si10": "H147 1.70, Si26 2.30, Si9 2.67, Ge22 2.36", "Si15": "Si31 2.31, Si27 2.35, Ge16 2.40", "B146": "H148 1.19, Si11 1.92, Si27 2.28", "H147": "Si10 1.70"}, "loewdin_charges_e": {"Si10": 0.2, "Si15": 0.26, "B146": -0.25, "H147": -0.05, "mean of all atoms": 0.03}, "gap_eV": {"r²SCAN+rVV10": 0.41, "HSE06-D3(BJ)": 0.72}, "dipole_e_Å": -0.19}, {"state": "the path's end", "is": "a minimum", "energy_eV": -0.43, "lengths_Å": {"H147–Si10": 1.49, "B146–Si15": 1.98, "B146–H147": 4.45}, "stiff_vibrations_per_cm": [2161, 2555], "bonded_neighbours_Å": {"Si10": "H147 1.49, Si26 2.35, Si9 2.39, Ge22 2.39", "Si15": "B146 1.98, Si31 2.38, Si27 2.44, Ge16 2.42", "B146": "H148 1.20, Si15 1.98, Si11 2.00, Si27 2.14", "H147": "Si10 1.49"}, "loewdin_charges_e": {"Si10": 0.18, "Si15": 0.26, "B146": -0.55, "H147": -0.04, "mean of all atoms": 0.03}, "moments_muB": {"cell": 0.0, "Si9": 0.58, "Ge16": -0.53}, "gap_eV": {"r²SCAN+rVV10": 0.77, "HSE06-D3(BJ)": 1.09}, "dipole_e_Å": -0.14}]}, "structures": {"about": "Positions in Å of the reacting groups and the atoms that hold them, with the vacuum along +z. The slab is periodic in its plane, so two bonded atoms may be printed a cell apart. The minima and saddles are r²SCAN+rVV10's.", "the path's start": "Si9 0.58 7.78 15.52; Si10 2.81 7.69 14.81; Si11 8.50 7.82 15.29; Si15 8.78 11.37 14.99; Ge16 11.12 11.57 15.67; Ge22 3.76 5.63 14.22; Si26 3.68 9.70 14.04; Si27 7.85 9.55 13.77; Si31 7.79 13.33 14.10; B146 7.70 9.58 15.89; H147 6.53 9.73 16.07; H148 8.48 10.23 16.60", "the saddle": "Si9 0.91 7.81 15.72; Si10 3.51 7.82 15.10; Si11 8.27 7.58 15.28; Si15 8.81 11.55 14.84; Ge16 11.06 11.58 15.67; Ge22 3.81 5.70 14.11; Si26 3.68 9.77 13.90; Si27 7.68 9.65 14.04; Si31 7.79 13.44 14.00; B146 6.83 8.67 15.92; H147 5.03 8.04 15.84; H148 6.46 9.56 16.62", "the path's end": "Si9 0.78 7.75 15.20; Si10 3.17 7.76 15.28; Si11 8.47 7.92 15.35; Si15 8.52 11.33 15.34; Ge16 10.93 11.55 15.26; Ge22 3.73 5.71 14.18; Si26 3.71 9.68 14.05; Si27 7.83 9.60 13.75; Si31 7.80 13.27 14.16; B146 7.63 9.65 15.89; H147 3.64 7.83 16.69; H148 6.44 9.66 16.05"}, "notes_on_the_results": {"doubts": ["A further relaxation, which began with an unpaired electron on each lone dangling bond, lowered the path's end by 0.34 eV in r²SCAN+rVV10, and the values use that form. The way to it wasn't calculated, and any other state with two such bonds may be too high by about as much.", "As relaxed, the surface differs from the surface as it was built and described: it has gained 1 Si–B bond."]}, "run_times": ["relaxations with the learned potential PET-MAD and D3(BJ) (148 atoms): 131 s on 8 vCPUs (AMD EPYC).", "r²SCAN+rVV10 relaxation in our DFT code, with the learned potential PET-MAD choosing the steps, 15 runs (148 to 150 atoms): 69 to 440 s each on 16 vCPUs (AMD EPYC, Intel Xeon).", "r²SCAN+rVV10 single point in our DFT code, with a search for lower electronic states, 16 runs (148 atoms): 157 to 400 s each on 16 vCPUs (AMD EPYC, Intel Xeon).", "search for the step's paths with the learned potential PET-MAD and D3(BJ) (148 atoms): 3,848 s on 16 vCPUs (AMD EPYC).", "r²SCAN+rVV10 search for saddles and their ends in our DFT code, with the learned potential PET-MAD choosing the steps (148 atoms): 1,108 s on 16 vCPUs (AMD EPYC).", "rev-vdW-DF2 single point in our DFT code, with a search for lower electronic states (148 atoms): 337 s on 16 vCPUs (Intel Xeon).", "RPBE single point in our DFT code, with a search for lower electronic states (148 atoms): 117 s on 16 vCPUs (AMD EPYC).", "HSE06-D3(BJ) single point in our DFT code, with a search for lower electronic states (148 atoms): 30 s on one H100.", "rev-vdW-DF2 single points on 2 structures in our DFT code, with a search for lower electronic states (148 atoms): 306 s on 16 vCPUs (AMD EPYC).", "RPBE single points on 2 structures in our DFT code, with a search for lower electronic states (148 atoms): 612 s on 16 vCPUs (Intel Xeon).", "HSE06-D3(BJ) single points on 2 structures in our DFT code, with a search for lower electronic states (148 atoms): 60 s on one H100.", "r²SCAN+rVV10 force constants by finite differences in our DFT code, 3 runs (148 atoms): 999 to 3,901 s each on 16 vCPUs (AMD EPYC).", "search for the lowest product with the learned potential PET-MAD and D3(BJ) (148 atoms): 622 s on 16 vCPUs (AMD EPYC)."]}